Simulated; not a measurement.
{"formula": "V8Ge2C3N3", "space_group": "P-3m1", "property": "Bader charges", "method": {"name": "r²SCAN, with Bader's analysis of the density", "program": "our DFT code", "known_error": "In our tests on over 100 crystals, our DFT code's and VASP's mean charges of an element differed by 0.01 e in the median, and by about 0.3 e at most, in perchlorates, where our DFT code's match a calculation with all the electrons."}, "notes": ["Sites are numbered by element in the order of the structure's list, and are given only where an element's atoms differ by 0.05 e or more.", "A Bader charge is not an oxidation state: in a salt it's usually smaller, and in an alloy it also counts how the atoms share the space.", "Our own script averages the atoms' charges, and gives any maximum of the density on a bond between two like atoms of a non-metal or metalloid to those atoms.", "Electrons between the atoms, as in an electride, count as an atom's unless the density has a maximum there.", "The remaining notes are on the crystal's structure and ground state.", "r²SCAN can give a metal moments that are too large, or that the real one lacks, and can choose the wrong order."], "caution": "The crystal's structure or ground state is in some doubt; see the notes after the results.", "structure": {"cell": {"a": 2.95, "c": 22.123}, "sites": [["V", "2c", 0, 0, 0.1568], ["V", "2c", 0, 0, 0.3417], ["V", "2d", "1/3", "2/3", 0.0552], ["V", "2d", "1/3", "2/3", 0.4466], ["Ge", "2d", "1/3", "2/3", 0.2488], ["C", "1a", 0, 0, 0], ["C", "2d", "1/3", "2/3", 0.8906], ["N", "1b", 0, 0, 0.5], ["N", "2d", "1/3", "2/3", 0.6086]], "relaxed_in": "r²SCAN", "starting_structure": "a calculated one from the Open Quantum Materials Database"}, "values": {"mean_charges_e": {"V": 1.46, "Ge": -0.78, "C": -1.67, "N": -1.71}, "charges_of_unlike_sites_e": {"V1": 1.28, "V2": 1.3, "V3": 1.6, "V4": 1.67, "C1": -1.6, "C2": -1.71}, "mean_basin_volumes_Å3": {"V": 8.4, "Ge": 18.6, "C": 10.6, "N": 10.3}}, "ground_state": {"method": "r²SCAN", "program": "our DFT code", "energy_above_hull_meV_per_atom": 80, "magnetic_order": "antiferromagnetic"}, "notes_on_the_results": {"notes": ["The remaining notes are on the crystal's structure and ground state.", "In its magnetic order, a distortion strains the crystal by up to 0.9% and shifts atoms by up to 0.02 Å, which is averaged out in the structure that is given."]}, "run_times": {"this_property": ["Our DFT code, r²SCAN single point with Bader charges (32 atoms, 450 k-points, spin-polarised): 2.2 min on 16 vCPUs (AMD EPYC)."]}}